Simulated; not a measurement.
{"formula": "Ca2Pd4Si3", "space_group": "Cmce", "property": "optical response and colour of a metal", "method": {"name": "r²SCAN", "program": "dft", "known_error": "In our tests on 21 metals, its reflectance near 633 nm missed the measured one by 4 percentage points in the median, but by 19 to 28 in copper, TiN and AuAl₂, and in an earlier test by 38 in VN."}, "notes": ["The spectrum is that of independent particles, without local fields or spin–orbit coupling. The free electrons' damping isn't calculated, but taken as 0.1 eV. The transitions between bands are smeared by 0.1 eV, and their lifetimes, which would smooth peaks and dips, are left out.", "A reflectance is a flat surface's at normal incidence, and the colour is that of its mirror reflection in daylight. They and ε are means over polarisations. The film is free-standing and has that mean ε, and the sunlight is AM1.5G. The sphere is far smaller than the wavelength, and a value for a range is a mean over photon energy.", "The lowest plasmon is taken as the first energy at which ε₁ rises through zero with an ε₂ under 2, or under 5 if that zero is sharp. The strongest peak of energy loss can lie far higher. Over 8 eV ε₁ often grazes zero, so the plasmon can be many eV wide, and another zero could have counted. Its energy hasn't been tested against measurement."], "values": {"unscreened_plasma_energy_of_free_electrons_eV": 4.01, "least_unscreened_plasma_energy_over_polarisations_eV": 3.85, "polarisation_of_plasmon_and_onset": "none, as they are those of the mean ε", "lowest_plasmon_eV": 14.17, "interband_onset_eV": null, "reflectance_percent": {"450 nm": 46, "550 nm": 58, "633 nm": 59, "650 nm": 59}, "permittivity_at_633_nm": {"ε1": -6.2, "ε2": 15}, "interband_ε2": {"0.5 eV": 60, "0.75 eV": 48, "1 eV": 32, "1.25 eV": 27, "1.5 eV": 23, "2 eV": 14, "3 eV": 7.6, "5 eV": 6.3}, "plasmonic_quality_−ε1/ε2_at_633_nm": 0.42, "colour_CIELAB": {"L*": 80, "a*": -1, "b*": 11, "C*": 11}, "sunlight_absorbed_by_an_opaque_piece_percent": 39, "daylight_through_a_10_nm_film_percent": 34, "width_of_hyperbolic_range_eV": 0.0, "absorption_of_a_small_sphere_in_water_um2_per_um3": {"400 to 700 nm": 26, "700 to 1350 nm": 5.6}, "mean_interband_ε2_from_800_to_2500_nm": 36}, "structure": {"cell": {"a": 5.499, "b": 15, "c": 7.407}, "sites": [["Ca", "8f", 0, 0.1031, 0.4046], ["Pd", "8e", 0.25, 0.4299, 0.25], ["Pd", "8f", 0, 0.1871, 0.0151], ["Si", "4a", 0, 0, 0], ["Si", "8e", 0.25, 0.2657, 0.25]], "relaxed_in": "r²SCAN", "starting_structure": "a calculated one from the Alexandria database"}, "ground_state": {"method": "r²SCAN", "program": "dft", "energy_above_hull_meV_per_atom": 74, "magnetic_order": "none"}, "notes_on_the_results": {"notes": ["The free electrons' plasma energy is 4.01 eV (3.9 along a, 4.2 along b and 3.8 along c). The mean ε₁ first rises through zero at 3.34 eV, but with an ε₂ of 6.8 that is too damped to count as a plasmon. The lowest zero that is sharp, or has little loss, is the plasmon at 14.17 eV.", "The mean ε₂ of the transitions between bands is already over 1 at 0.3 eV, the lowest energy that is looked at, so no onset is given. A clear window, in which it stays under 1 just above the plasmon, is looked for only where the plasmon lies under 5 eV.", "At 633 nm, depending on the polarisation, it reflects 60% along a, 56% along b and 60% along c, a contrast of 4 points.", "The absorption of a small sphere of it in water has no strong, clear peak between 0.5 and 5 eV, but rises to 56 μm² per μm³ by 5 eV. The sphere's plasmon needs ε₁ near −3.5 and a small ε₂.", "From 3.20 eV to 4.49 eV, ε₁ is negative for one polarisation and positive for another, and that is the widest of several such stretches. But to count as hyperbolic it has to be larger in size than ε₂ in both, and no such range is 0.05 eV wide. Within that stretch it comes nearest at 4.00 eV, where ε is −1.7 + 6.1i along a, 2.3 + 6.2i along b and 1.1 + 7.0i along c."]}, "run_times": {"this_property": ["r²SCAN single point with independent-particle optics (18 atoms, 192 k-points, 96-point k-mesh for the optics, 257 bands, k·p interpolation between the k-points): 68 s on 16 vCPUs (Intel Xeon)."]}}